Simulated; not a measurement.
{"formula": "Rb2Sn(IO3)6", "space_group": "R-3", "property": "electric field gradients and quadrupole couplings", "method": {"name": "r²SCAN", "program": "dft", "known_error": "In our tests on 74 crystals, 83 quadrupole couplings of various elements lay typically 10% from the measured ones, and within 25% four times in five, though small ones can be far off."}, "notes": ["The gradients are for atoms at rest. Vzz is the tensor's principal value of largest size. A coupling is the size of eQVzz/h, for the isotope's tabulated quadrupole moment Q (Stone, IAEA, INDC(NDS)-0833, 2021). A site's number counts its element's sites in the structure's order.", "Spin–orbit coupling is left out, which can move the gradients at and beside Sn and I. In our tests it moved some heavy elements' by next to nothing, and Bi's in Bi₂Se₃ by over half.", "The remaining notes are on the crystal's structure and ground state.", "The gap in r²SCAN is typically 20 to 30% too narrow, by our tests."], "structure": {"cell": {"a": 11.523, "c": 11.563}, "sites": [["Rb", "6c", 0, 0, 0.334], ["Sn", "3a", 0, 0, 0], ["I", "18f", 0.0177, 0.4033, 0.7786], ["O", "18f", 0.043, 0.5733, 0.3588], ["O", "18f", 0.0637, 0.1589, 0.1116], ["O", "18f", 0.0669, 0.5433, 0.1223]], "relaxed_in": "r²SCAN", "starting_structure": "a calculated one from the Materials Cloud three-dimensional crystals database, as copied in the data set Massive Atomic Diversity"}, "values": {"sites": {"Rb": {"Vzz_1e21_V_per_m2": 3.0, "asymmetry": 0.0, "isotope": "87Rb", "quadrupole_coupling_size_MHz": 9.7, "highest_NQR_line_MHz": 4.85}, "Sn": {"Vzz_1e21_V_per_m2": -1.22, "asymmetry": 0.0}, "I": {"Vzz_1e21_V_per_m2": -57.1, "asymmetry": 0.39, "Vzz_axis": "at 54° to its shortest bond (to O)", "isotope": "127I", "quadrupole_coupling_size_MHz": 951, "highest_NQR_line_MHz": 277}, "O1": {"Vzz_1e21_V_per_m2": 14.0, "asymmetry": 0.08, "isotope": "17O", "quadrupole_coupling_size_MHz": 8.7, "highest_NQR_line_MHz": 2.6}, "O2": {"Vzz_1e21_V_per_m2": 13.8, "asymmetry": 0.43, "isotope": "17O", "quadrupole_coupling_size_MHz": 8.55, "highest_NQR_line_MHz": 2.48}, "O3": {"Vzz_1e21_V_per_m2": 15.5, "asymmetry": 0.13, "isotope": "17O", "quadrupole_coupling_size_MHz": 9.61, "highest_NQR_line_MHz": 2.87}}}, "ground_state": {"method": "r²SCAN", "program": "dft", "energy_above_hull_meV_per_atom": 0, "magnetic_order": "none"}, "notes_on_the_results": {"notes": ["By Löwdin's projections, I's p orbital along the axis of Vzz holds 1.15 electrons, and the two across it 0.84 each on average. These counts move charge from anions to cations, so they compare only between sites with like neighbours, and to about 0.03 electron. In our tests such counts followed large changes of a gradient, but not always those of about 10%."]}, "run_times": {"this_property": ["r²SCAN single point with electric field gradients (27 atoms, 100 k-points): 10 s on 16 vCPUs (AMD EPYC).", "r²SCAN single point (27 atoms, 100 k-points): 16 s on 16 vCPUs (AMD EPYC).", "Together these used 6.9 vCPU-minutes."]}}